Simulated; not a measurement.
{"step": "RhCp(CO)2* → Rh(cyclo[CCHCHCHCH])(CO)2* + H*", "covered_by": "NH*, 9 in the cell, or 5.7 a nm²", "abbreviations": {"Cp": "cyclopentadienyl, C5H5"}, "face": "Rh(111)", "about": "Part of a network of reactions for the thermal atomic layer deposition of Rh on itself. The slab was cut from the crystal at rev-vdW-DF2's lattice (a = 3.811 Å), and is 6.6 Å thick, with its lowest 50% of atoms held. In rev-vdW-DF2's tests of this slab with Cl, CO and an adatom, a finer k-mesh than the energies' moved an energy of adsorption by up to 0.01 eV (0.6%), a wider cell (where the site was the same) by 0.04 eV (2.1%), and more held layers by 0.06 eV (3.0%), where the percentages are of those energies' mean size. The clean slab has no moment in rev-vdW-DF2, but r²SCAN+rVV10 has a magnetic state that is 3 meV an atom lower, which isn't used.", "method": "Plane-wave PAW DFT in our DFT code. rev-vdW-DF2 made the structures and vibrations, from starts that learned potentials proposed, and r²SCAN+rVV10, optB88-vdW and RPBE are single points on those structures. optB88-vdW is close kin to rev-vdW-DF2, so their agreement shows little. RPBE has no dispersion, so it binds large fragments too weakly, to the slab and to each other. A star marks what is adsorbed. Energies are electronic, with no zero-point energy unless they say so. PET-MAD ran with D3 dispersion. The slab is Rh100, with its lowest 50 atoms held, in a cell of 1.57 nm² by 25 Å, with a dipole correction. Its k-mesh is 2×2 shifted for structures and 3×3 for energies, which are extrapolated from a Gaussian smearing of 0.2 eV. Each energy had a search for lower electronic states. rev-vdW-DF2's also tested for a magnet, and the other methods have spin only where it found one. In a bond or a structure the slab's atoms are marked (s) and the layer's (l), and z is from the slab's highest atom under the layer alone. Atoms count as bonded within 1.22 times the sum of their covalent radii plus 0.1 Å, and hollows of different stacking aren't told apart. Wavenumbers are with the slab held still, so by the reduced mass the stretch of a bond to one of its atoms is too low, by up to about half where that atom is much the lighter. The layer is held still too, so the stretch of a heavy atom's bond to one of its light atoms can be several times too low. The layer's copies are spectators, and whatever the equation names is added to them. Every structure has that same count, which stay whole on the slab but are arranged anew, and its energy is taken against the layer alone, as its own search arranged it, which needn't be the lowest way. What is added can squeeze the spectators into the rest of a small cell, which can cost more than on a wide face at this coverage. Only a metal atom that is added, bare or in a complex, may bond to spectators, and not if one of its ligands is their like. Any other bond to one counts as another species, and so as another step. Whether such a layer would form, or last at a process's temperature, isn't tested here. Each reactant and product is at its lowest found, in a cell of its own with the whole layer. But RhCp(CO)2* was sought by landing the free molecule, so a lower form may lie behind a barrier. A path may pass through such a form, and the values still count from the given one.", "the_layer_alone_in_rev-vdW-DF2": {"copies_by_their_bonds": {"N to 3 Rh": 9}}, "search": "The learned potential PET-MAD began 18 scans and 40 guesses with the bonds half made, tried tops in 112 further arrangements of the spectators, and refined the lowest. DFT tried 3 of its lowest paths, and a lower one may exist. Moves between sites, of the spectators too, are taken to be faster than the step.", "known_errors": ["Against 15 barriers of small molecules on Ru, Rh, Ir and NiAl, derived from measurements (three are those of functionals that match molecular beams, one of them RPBE), the mean absolute error was 0.41 eV (46% of the mean size) in rev-vdW-DF2, 0.50 (55%) in r²SCAN+rVV10, 0.35 (39%) in optB88-vdW and 0.16 (18%) in RPBE. On average rev-vdW-DF2 put the 7 from the gas 0.56 eV (77%) too low, the 5 splittings on the surface 0.29 eV (31%) too low and the 3 recombinations 0.28 eV (22%) too high. In rev-vdW-DF2, 29 differences between them of over 0.2 eV (0.87 on average) were 58% off, and 86% had the right sign. So rev-vdW-DF2 missed our pass mark (0.2 eV and 25%, with differences under 50% off and 85% right in sign). RPBE met it. Trends between faces are barely tested. No measured case had a halogen, a precursor or a large ligand, or was on Mo or a silicide.", "In all 26 whole reactions that were checked against tabulated enthalpies (of metal halides, carbonyls and RuO₄), all four methods put the way from the gaseous precursor to the film too far uphill, by a mean 1.6 to 1.9 eV a molecule (47% to 57% of the mean size). Their spread doesn't show this error, and how it's shared among the steps is unknown.", "That check is of clean faces. Among spectators only two values were checked, water's binding among O on Ru and CO's barrier to burning among O on Rh (with 0.44 of a layer, against the measured 0.5), and the mean absolute error was 0.18 eV (20% of the mean size) in rev-vdW-DF2, 0.33 (37%) in r²SCAN+rVV10, 0.18 (21%) in optB88-vdW and 0.27 (30%) in RPBE. These are too few for a pass.", "A lower arrangement may exist. A fragment that is no step's reactant has seldom had such a start.", "Of 161 random states and tops on covered faces, a search twice as long from another seed found one lower by over 0.1 eV for 29 (18%), by 1.12 eV at most, and only a higher one for 25. It found one for 1 of the 2 that had none.", "In 14 random cases with no spin in the narrower cells, VASP's r²SCAN+rVV10 gave the saddles' heights over their two ends within 0.008 eV of this program's on average (1.0% of their mean size), and 0.04 eV at worst."], "outcome": "The top is a saddle that was converged on DFT's forces, with a negative curvature along its mode. DFT relaxations from its two sides gave the structures before and after it. Those could stop at 0.05 eV/Å, so either may be a shelf and no true minimum.", "top_above_the_reactants_eV": {"covered": {"rev-vdW-DF2": 1.26, "r²SCAN+rVV10": 1.23, "optB88-vdW": 1.42, "RPBE": 1.65, "range": "0.42 eV, 30% of their mean size (0.19 eV without RPBE)"}, "clean": {"rev-vdW-DF2": 0.53, "r²SCAN+rVV10": 0.44, "optB88-vdW": 0.75, "RPBE": 1.17}}, "top_above_the_free_molecule_eV": {"covered": {"rev-vdW-DF2": -1.19, "r²SCAN+rVV10": -1.7, "optB88-vdW": -1.07, "RPBE": 1.18, "range": "2.88 eV, 224% of their mean size (0.63 eV without RPBE)", "signs": "differ, but only by RPBE's"}, "clean": {"rev-vdW-DF2": -2.64, "r²SCAN+rVV10": -3.2, "optB88-vdW": -2.43, "RPBE": -0.25}}, "rise_of_the_top_from_the_clean_face_eV": {"rev-vdW-DF2": 1.45, "r²SCAN+rVV10": 1.5, "optB88-vdW": 1.36, "RPBE": 1.42, "range": "0.14 eV, 10% of their mean size (0.14 eV without RPBE)", "signs": "agree"}, "entrance": "PET-MAD pressed the molecule through the layer onto the slab and lifted it off in several ways, and DFT relaxed only the highest point of the lowest one or two, with the height of its centre held and springs that keep its bonds from stretching far, which can raise it. A point whose layer then moved by over 0.8 Å is passed over, so the easiest way in may be lower. It lay 3.0 Å from the slab, and at -0.51 eV against the free molecule in rev-vdW-DF2. So no clear barrier over the gas was seen, but the potential may hide one further in.", "rates": {"about": "By transition-state theory, at kT/h over the highest in free energy of the top and the two sides, with no tunnelling, diffusion or count of equivalent paths. Where two fragments meet, a constant is per site, and is to be multiplied by both coverages. The adsorbate's atoms vibrate harmonically on a rigid slab, with imaginary modes and those under 50 cm⁻¹ raised to that, which understates the entropy of what is loosely bound. They leave out the layer's own vibrations and the entropy of its arrangements. The products apart have no energy here, so no rise to them is counted.", "°C": [200, 300, 400], "forward": {"rev-vdW-DF2_zero_point_change_to_the_top_eV": -0.21, "rev-vdW-DF2_prefactor_over_the_top_at_300_°C_per_s": "1.8e+12", "log10_rate_constant_per_s": {"rev-vdW-DF2": [1.0, 3.0, 4.5], "r²SCAN+rVV10": [1.3, 3.3, 4.7], "optB88-vdW": [-0.7, 1.6, 3.3], "RPBE": [-3.2, -0.4, 1.5], "range": [4.5, 3.7, 3.2], "range_without_RPBE": [2.0, 1.7, 1.4]}}, "from_the_gas": {"about": "Of an ideal gas that is trapped at every collision, and then either leaves or takes this step, on 15 sites a nm². It assumes a free way to where the path begins, which may be a ready hole in the layer, so the real chance may be orders of magnitude lower.", "collisions_per_site_and_s_at_10_Pa": [5400.0, 4900.0, 4500.0], "log10_chance_per_collision_if_the_way_in_is_free": {"rev-vdW-DF2": [0.0, 0.0, 0.0], "r²SCAN+rVV10": [0.0, 0.0, 0.0], "optB88-vdW": [0.0, 0.0, 0.0], "RPBE": [-16.9, -15.0, -13.5], "range": [16.9, 15.0, 13.5], "range_without_RPBE": [0.0, 0.0, 0.0]}}}, "in_rev-vdW-DF2": {"apart": {"RhCp(CO)2*": "Rh to 3 Rh; C to 1 Rh (×2)"}, "along_the_path": {"before": {"eV_against_the_top_on_the_structures_mesh": -1.28, "parting_C6–H7_Å": 1.09, "bonded": "Rh to 3 Rh; C to 1 Rh (×2)"}, "top": {"eV_against_the_top_on_the_structures_mesh": 0.0, "parting_C6–H7_Å": 1.67, "bonded": "Rh to 3 Rh; C to 1 Rh (×3); H to 2 Rh"}, "after": {"eV_against_the_top_on_the_structures_mesh": -0.34, "parting_C6–H7_Å": 2.77, "bonded": "Rh to 3 Rh; C to 1 Rh (×3); H to 3 Rh"}}, "at_the_top": {"bonds_to_the_slab_Å": {"Rh1–Rh(s)": [2.69, 2.69, 2.75], "C6–Rh(s)": [2.12], "H7–Rh(s)": [1.83, 1.83], "C12–Rh(s)": [2.01], "C14–Rh(s)": [2.01]}, "own_bonds_Å": {"Rh1–C2": 2.33, "Rh1–C4": 2.27, "C2–C4": 1.43, "Rh1–C6": 2.22, "C4–C6": 1.45, "Rh1–C8": 2.27, "C6–C8": 1.45, "Rh1–C10": 2.33, "C2–C10": 1.42, "C8–C10": 1.43, "Rh1–C12": 1.99, "C12–O13": 1.19, "Rh1–C14": 1.99, "C14–O15": 1.19}, "bader_charge_e": -0.6, "bader_charges_e": {"Rh1": 0.45, "C2": -0.09, "C4": -0.11, "C6": -0.2, "C8": -0.11, "C10": -0.09, "C12": 0.8, "O13": -1.13, "C14": 0.8, "O15": -1.13}, "work_function_eV": {"the_layer_alone": 3.68, "with_it": 3.77}, "wavenumbers_cm-1": "774i 54 70 81 87 132 144 161 198 220 224 248 294 357 359 403 404 451 472 522 548 554 573 763 786 793 805 825 865 968 1002 1038 1055 1099 1148 1247 1294 1359 1392 1735 1749 3120 3122 3133 3145", "to_the_nearest_spectators_Å": ["O15–H(l) 2.57", "O13–H(l) 2.57", "H9–N(l) 2.61"], "structure_Å": "Rh1 0.00 0.00 2.14; C2 -0.73 1.24 3.98; H3 -0.07 1.60 4.77; C4 -1.03 1.93 2.76; H5 -0.66 2.90 2.46; C6 -1.91 1.10 1.94; H7 -3.19 1.84 1.14; C8 -2.19 -0.07 2.76; H9 -2.84 -0.88 2.46; C10 -1.44 0.01 3.98; H11 -1.42 -0.74 4.76; C12 1.91 0.55 1.98; O13 2.79 0.81 2.73; C14 0.48 -1.93 1.98; O15 0.70 -2.82 2.73; Rh(s) -1.39 0.80 -0.08; Rh(s) 0.12 -1.64 0.02; Rh(s) 1.49 0.71 0.02; Rh(s) -4.01 0.77 -0.09; Rh(s) -2.67 3.09 -0.09; H(l) 1.37 -5.24 2.18; H(l) 5.22 1.43 2.18; N(l) -2.57 -3.10 1.12"}}, "doubts": ["Some of these results are doubtful; see the notes after them."], "notes_on_the_results": {"doubts": ["On PET-MAD 7 of 64 starts of RhCp(CO)2* on the clean face broke up, so it may split as it lands. Its state is only the lowest that stayed whole."]}, "run_times": ["a search for a fragment's layers with the learned potential PET-MAD (162 atoms): 2,649 s on 16 vCPUs (AMD EPYC).", "anneals by molecular dynamics, and relaxations with a learned potential, and not DFT (118 atoms): 111 s on one shared H100.", "relaxations with a learned potential, and not DFT (118 atoms): 1 s on one shared H100.", "rev-vdW-DF2 relaxation of a slab in our DFT code, 4 runs (118 atoms): 83 to 121 s each on 16 vCPUs (AMD EPYC).", "rev-vdW-DF2 single point on a slab in our DFT code, with a search for lower electronic states, 4 runs (118 to 133 atoms): 56 to 1,258 s each on 16 vCPUs (AMD EPYC).", "a search for a fragment's poses with the learned potential PET-MAD (115 atoms): 945 s on 16 vCPUs (AMD EPYC).", "a search for a step's saddles with the learned potential PET-MAD, 2 runs (115 to 133 atoms): 1,608 to 2,441 s each on 16 vCPUs (AMD EPYC).", "a search for a fragment's poses among spectators with the learned potential PET-MAD (133 atoms): 1,324 s on 16 vCPUs (AMD EPYC).", "rev-vdW-DF2 search for a saddle and its ends in our DFT code, with the learned potential PET-MAD choosing the steps (133 atoms): 2,450 s on 16 vCPUs (AMD EPYC).", "r²SCAN+rVV10 single point on a slab in our DFT code, with a search for lower electronic states, 2 runs (118 to 133 atoms): 341 to 511 s each on 16 vCPUs (AMD EPYC).", "optB88-vdW single point on a slab in our DFT code, with a search for lower electronic states, 2 runs (118 to 133 atoms): 131 to 145 s each on 16 vCPUs (AMD EPYC).", "RPBE single point on a slab in our DFT code, with a search for lower electronic states, 2 runs (118 to 133 atoms): 106 to 127 s each on 16 vCPUs (AMD EPYC).", "rev-vdW-DF2 force constants of an adsorbate by finite differences in our DFT code, 3 runs (133 atoms): 1,179 to 1,388 s each on 16 vCPUs (AMD EPYC)."]}